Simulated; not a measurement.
{"material": "amorphous SiO₂/largely crystalline HfO₂ with an oxide layer of 50% Nb and 50% Ti", "family": "dipole layers between amorphous silica and largely crystalline hafnia", "design": {"dopant": "Nb", "codopant": "Ti", "share": 50}, "added_cations_1e14_per_cm2": {"Nb": 3.63, "Ti": 3.63}, "method": "Learned potentials made this structure. NEP89 quenched the two films, and PET-MAD relaxed them, and then, with every mass set to 25 u, melted the middle of the stack at 5000 K, held it at 3200 K for 4.5 ps, cooled it to 1400 K in 9 ps and then to 100 K, and relaxed it. r²SCAN at 500 eV (PAW, Γ point, dipole correction) then relaxed it for up to 12 steps, towards 0.12 eV/Å. Atoms tagged 0 stayed where the potentials put them, and those tagged 2 moved as one body. The undoped stacks' and crystalline oxides' values were calculated beforehand in the DFT code, with the same PAW files. A threshold shift is the vacuum step of a blank, which is the same stack with a layer of HfO₂, less this stack's.", "check_against_measurements": "This method missed its check: for six elements, differences between mean shifts were 0.32 V off, where 0.25 was allowed and predicting no change gives 0.44. That supports a large change's direction, and not its size. The other quantities are unchecked. No measured shift was compared for Nb. Measured with Ti alone, in other stacks: about +0.25 V for 1 nm of its oxide (Maeng et al., Applied Physics Letters 96, 082905, 2010).", "limits": "There is no silicon channel, gate metal or fixed charge, and the layer was put at the interface by hand. The potentials have no explicit long-range electrostatics. PET-MAD's energies favour large dipoles more than r²SCAN's do, so it probably exaggerates differences between layers. The slab's free faces can set its gap. The melt's height is fixed by an assumed volume for each oxide, which the added thickness mostly repeats.", "note": "This is one small glass. Its step scatters from glass to glass by 0.6 to 1.2 V, depending on the layer, so only the mean of many is a prediction. A state's shares are as the DFT code divides it among the atoms, and another division would give other shares.", "zero_of_the_shifts": "The blank only adds HfO₂ to HfO₂, which should shift nothing, yet its vacuum step lies 0.26 ± 0.05 V from that of the stack with no layer, for an unknown cause. So the zero of these shifts is unsure by about that much, and those from the blank were mostly more negative than the measured ones. This layer's mean shift is negative from the blank and positive from the stack with no layer, so the calculation doesn't show which way it moves a threshold.", "threshold_shift_of_all_cells_V": {"mean": -0.101, "standard_error": 0.06, "cells": 127, "mean_from_the_stack_with_no_layer": 0.162}, "r2SCAN": {"vacuum_step_hafnia_less_silica_eV": -1.005, "slab_gap_eV": 3.288, "highest_filled_state_shares": {"Si": 0.0, "O": 0.95, "Hf": 0.04, "Nb": 0.0, "Ti": 0.0}, "lowest_empty_state_shares": {"Si": 0.01, "O": 0.22, "Hf": 0.02, "Nb": 0.19, "Ti": 0.56}, "threshold_shift_V": -0.475, "largest_force_left_eV_per_angstrom": 0.357, "dopants": {"Nb": {"effective_coordination_number": 4.47, "oxygen_bond_angstrom": 1.903, "share_of_its_oxygens_on_Si": 0.22, "share_of_its_oxygens_on_Hf": 0.44}, "Ti": {"effective_coordination_number": 3.99, "oxygen_bond_angstrom": 1.832, "share_of_its_oxygens_on_Si": 0.4, "share_of_its_oxygens_on_Hf": 0.33}}, "Si_O_Si_bridges": 42, "oxygens_on_one_Si": 12, "O_O_bonds": 0}, "structure_from_the_learned_potentials": {"cell_angstrom": [10.5, 10.5, 29.0], "elements": "Si O Si O O O O O O Si O O Si O O O Si O O O Si O O O Si O O O O O Si O Si Si Si Si Si Si O O O O O Si Si O O O Si O O Si O Si Si O O Si O Si O O O O Si O O O O O Si O O Hf O O O O O O O O Hf Hf O Hf O O Hf O O O O O O O O O Hf Hf Hf Hf Hf Hf Hf O Hf O O O O O Hf Hf Hf Hf O O O Hf O O O Hf O O O Hf O O O O O Hf Hf O O O O Hf O Hf O O Nb O O O O Ti Nb O O O O O O O O Nb Ti O Ti O O O Ti O O Nb", "tags": "00101001100001000111111100000101000011100011011011010110011001000110111021122122111211212121211222121211122111121121221122221122221212211212122111111111111111111111111111", "positions_angstrom": [[4.132, 8.754, 5.758], [2.688, 8.373, 5.057], [1.696, 2.003, 12.205], [7.721, 10.191, 6.12], [7.656, 8.084, 12.41], [3.812, 10.216, 6.366], [1.936, 1.716, 5.877], [3.922, 3.299, 9.789], [4.229, 9.253, 11.931], [5.612, 3.394, 6.47], [0.353, 2.418, 7.967], [10.269, 0.332, 6.473], [8.254, 7.881, 8.294], [9.408, 2.687, 10.16], [8.756, 3.938, 7.729], [3.432, 5.638, 8.177], [9.342, 2.672, 8.56], [0.216, 1.302, 12.208], [2.201, 7.755, 11.952], [6.329, 2.418, 10.549], [3.69, 7.924, 11.275], [5.835, 4.877, 10.569], [8.088, 1.175, 11.933], [1.389, 6.387, 9.842], [0.407, 1.832, 6.428], [3.043, 1.366, 8.146], [9.001, 9.326, 8.277], [4.945, 4.82, 6.047], [0.233, 7.231, 5.378], [10.11, 7.846, 11.222], [9.237, 6.753, 5.817], [3.483, 7.883, 9.665], [8.638, 3.799, 6.102], [2.546, 6.866, 8.802], [3.883, 5.871, 6.622], [1.753, 7.31, 5.904], [0.956, 6.926, 11.319], [6.625, 1.876, 12.061], [4.004, 0.728, 10.356], [9.83, 2.774, 5.601], [2.514, 5.866, 5.726], [5.71, 3.415, 8.075], [9.311, 3.362, 12.629], [8.832, 5.042, 15.811], [7.04, 8.724, 5.9], [5.335, 3.329, 18.073], [7.95, 3.315, 18.206], [8.46, 1.379, 8.082], [5.504, 3.537, 9.698], [1.842, 2.211, 10.578], [4.424, 7.41, 6.647], [8.549, 7.376, 11.245], [5.634, 8.903, 5.096], [5.247, 5.348, 12.033], [9.402, 2.07, 11.672], [9.16, 6.843, 7.44], [8.917, 5.226, 5.389], [3.142, 1.904, 9.661], [7.882, 7.506, 9.794], [3.354, 1.25, 6.578], [6.888, 8.104, 7.422], [8.562, 5.786, 11.576], [7.098, 3.296, 5.805], [4.581, 2.198, 6.066], [8.854, 0.055, 7.232], [1.782, 3.262, 13.238], [5.522, 0.82, 12.534], [1.863, 7.658, 7.524], [6.641, 2.967, 13.272], [4.772, 6.855, 11.735], [4.128, 0.334, 11.913], [8.114, 7.74, 5.154], [9.078, 1.484, 23.889], [8.935, 1.99, 16.659], [7.946, 0.617, 17.954], [6.269, 1.482, 23.939], [9.079, 4.986, 23.887], [7.946, 8.688, 20.152], [1.339, 3.233, 22.128], [3.834, 8.482, 23.89], [7.86, 6.683, 18.42], [1.924, 4.412, 15.871], [1.417, 8.535, 18.446], [10.373, 10.231, 23.516], [0.22, 10.298, 18.471], [3.983, 3.288, 19.78], [3.829, 1.489, 23.885], [5.655, 9.952, 18.312], [7.706, 1.484, 22.416], [5.186, 1.475, 19.644], [3.87, 6.732, 21.93], [2.468, 3.281, 18.403], [9.085, 8.485, 23.89], [10.444, 2.768, 17.832], [0.015, 8.102, 19.806], [3.826, 4.986, 23.891], [6.268, 4.982, 23.94], [3.864, 3.24, 21.93], [6.617, 4.94, 18.534], [5.123, 6.733, 23.516], [6.485, 8.212, 18.759], [2.458, 4.984, 22.414], [9.249, 3.205, 19.783], [9.292, 6.597, 19.838], [3.827, 6.59, 19.776], [6.589, 3.233, 22.126], [10.376, 6.733, 23.512], [9.025, 3.503, 15.337], [0.69, 5.688, 12.326], [0.008, 1.613, 20.104], [4.669, 0.992, 16.659], [9.115, 3.232, 21.933], [1.192, 4.786, 17.744], [1.459, 1.443, 18.598], [7.706, 4.984, 22.416], [4.178, 10.153, 19.866], [9.118, 10.232, 21.932], [1.02, 4.984, 23.937], [7.905, 4.897, 20.278], [9.168, 10.468, 19.798], [1.019, 1.482, 23.943], [6.275, 8.485, 23.942], [6.592, 10.232, 22.124], [5.119, 3.234, 23.514], [6.324, 5.539, 13.31], [7.998, 1.524, 20.351], [6.594, 6.734, 22.129], [5.126, 10.232, 23.514], [1.342, 10.234, 22.128], [3.869, 10.23, 21.933], [2.84, 10.208, 18.329], [9.119, 6.735, 21.93], [7.179, 5.116, 16.111], [2.462, 8.484, 22.416], [2.455, 1.484, 22.417], [2.754, 1.432, 20.27], [2.755, 4.953, 20.359], [1.345, 6.735, 22.122], [9.944, 5.452, 16.873], [10.369, 3.232, 23.516], [2.697, 8.452, 20.173], [7.711, 8.484, 22.417], [1.026, 8.482, 23.939], [5.178, 8.312, 20.211], [6.038, 1.449, 17.822], [10.272, 8.212, 17.091], [3.207, 9.74, 14.55], [5.444, 7.995, 14.484], [4.598, 3.865, 15.099], [2.392, 8.175, 14.709], [6.928, 7.298, 14.023], [5.272, 6.671, 18.209], [8.007, 8.252, 15.35], [5.219, 4.95, 20.009], [2.161, 6.516, 18.323], [8.943, 5.924, 14.403], [4.03, 4.476, 12.573], [2.357, 8.566, 16.495], [2.903, 6.372, 14.334], [2.93, 4.49, 14.284], [6.36, 3.633, 14.942], [9.548, 0.339, 15.658], [3.12, 10.469, 16.301], [2.857, 0.981, 12.67], [6.87, 2.226, 16.072], [10.42, 4.952, 19.5], [9.574, 5.069, 12.853], [0.57, 8.459, 14.365], [1.831, 1.096, 16.485], [9.729, 8.984, 15.574]]}, "structure_after_r2SCAN": {"cell_angstrom": [10.5, 10.5, 29.0], "elements": "Si O Si O O O O O O Si O O Si O O O Si O O O Si O O O Si O O O O O Si O Si Si Si Si Si Si O O O O O Si Si O O O Si O O Si O Si Si O O Si O Si O O O O Si O O O O O Si O O Hf O O O O O O O O Hf Hf O Hf O O Hf O O O O O O O O O Hf Hf Hf Hf Hf Hf Hf O Hf O O O O O Hf Hf Hf Hf O O O Hf O O O Hf O O O Hf O O O O O Hf Hf O O O O Hf O Hf O O Nb O O O O Ti Nb O O O O O O O O Nb Ti O Ti O O O Ti O O Nb", "tags": "00101001100001000111111100000101000011100011011011010110011001000110111021122122111211212121211222121211122111121121221122221122221212211212122111111111111111111111111111", "positions_angstrom": [[4.132, 8.754, 5.758], [2.688, 8.373, 5.057], [1.652, 1.696, 12.147], [7.721, 10.191, 6.12], [7.543, 8.167, 12.314], [3.812, 10.216, 6.366], [1.936, 1.716, 5.877], [3.912, 3.218, 9.798], [4.309, 9.069, 11.876], [5.612, 3.394, 6.47], [0.353, 2.418, 7.967], [10.269, 0.332, 6.473], [8.254, 7.881, 8.294], [9.41, 2.668, 10.154], [8.756, 3.938, 7.729], [3.432, 5.638, 8.177], [9.342, 2.672, 8.56], [0.161, 1.046, 12.076], [2.109, 7.622, 11.969], [6.317, 2.318, 10.498], [3.608, 7.781, 11.3], [5.802, 4.781, 10.587], [8.071, 1.013, 11.798], [1.367, 6.35, 9.786], [0.407, 1.832, 6.428], [3.043, 1.366, 8.146], [9.001, 9.326, 8.277], [4.945, 4.82, 6.047], [0.233, 7.231, 5.378], [10.056, 7.742, 11.192], [9.237, 6.753, 5.817], [3.455, 7.861, 9.693], [8.638, 3.799, 6.102], [2.546, 6.866, 8.802], [3.883, 5.871, 6.622], [1.753, 7.31, 5.904], [0.872, 6.794, 11.266], [6.627, 1.733, 11.983], [4.034, 0.604, 10.307], [9.83, 2.774, 5.601], [2.514, 5.866, 5.726], [5.71, 3.415, 8.075], [9.336, 3.178, 12.598], [8.853, 4.117, 15.814], [7.04, 8.724, 5.9], [5.21, 2.336, 17.887], [7.775, 2.234, 18.057], [8.46, 1.379, 8.082], [5.49, 3.463, 9.689], [1.848, 2.034, 10.565], [4.424, 7.41, 6.647], [8.475, 7.341, 11.266], [5.634, 8.903, 5.096], [5.109, 5.095, 12.046], [9.389, 1.915, 11.603], [9.16, 6.843, 7.44], [8.917, 5.226, 5.389], [3.165, 1.812, 9.669], [7.889, 7.407, 9.77], [3.354, 1.25, 6.578], [6.888, 8.104, 7.422], [8.436, 5.806, 11.801], [7.098, 3.296, 5.805], [4.581, 2.198, 6.066], [8.854, 0.055, 7.232], [1.713, 2.916, 13.212], [5.507, 0.697, 12.489], [1.863, 7.658, 7.524], [6.716, 2.776, 13.229], [4.513, 6.58, 11.779], [4.145, 0.15, 11.846], [8.114, 7.74, 5.154], [8.891, 0.461, 23.681], [8.848, 1.009, 16.502], [7.829, -0.423, 17.752], [6.082, 0.458, 23.731], [8.892, 3.963, 23.678], [7.762, 7.672, 19.969], [1.152, 2.209, 21.919], [3.647, 7.459, 23.682], [7.702, 5.686, 18.259], [1.944, 3.77, 15.878], [1.268, 7.581, 18.229], [10.186, 9.208, 23.307], [0.062, 9.303, 18.252], [3.863, 2.272, 19.584], [3.642, 0.466, 23.677], [5.51, 8.968, 18.137], [7.519, 0.46, 22.208], [5.043, 0.476, 19.462], [3.683, 5.708, 21.722], [2.363, 2.23, 18.217], [8.898, 7.461, 23.681], [10.284, 1.766, 17.757], [-0.163, 7.111, 19.562], [3.639, 3.963, 23.682], [6.081, 3.959, 23.732], [3.677, 2.216, 21.722], [6.483, 3.931, 18.38], [4.936, 5.71, 23.308], [6.327, 7.212, 18.564], [2.271, 3.961, 22.206], [9.102, 2.169, 19.616], [9.159, 5.569, 19.638], [3.69, 5.607, 19.577], [6.402, 2.21, 21.918], [10.189, 5.71, 23.303], [9.011, 2.59, 15.287], [0.634, 5.478, 12.158], [-0.16, 0.554, 19.972], [4.555, 0.061, 16.481], [8.928, 2.208, 21.724], [1.162, 3.836, 17.801], [1.291, 0.439, 18.468], [7.519, 3.96, 22.207], [4.013, 9.157, 19.668], [8.931, 9.208, 21.724], [0.832, 3.96, 23.729], [7.748, 3.875, 20.073], [9.002, 9.433, 19.592], [0.832, 0.459, 23.735], [6.088, 7.461, 23.733], [6.405, 9.209, 21.916], [4.931, 2.21, 23.305], [6.154, 5.462, 13.276], [7.82, 0.486, 20.144], [6.407, 5.711, 21.921], [4.939, 9.208, 23.306], [1.155, 9.21, 21.919], [3.682, 9.206, 21.725], [2.694, 9.245, 18.12], [8.932, 5.711, 21.721], [7.178, 4.124, 16.11], [2.274, 7.461, 22.208], [2.268, 0.46, 22.208], [2.608, 0.412, 20.088], [2.554, 3.951, 20.083], [1.158, 5.712, 21.914], [9.86, 4.435, 17.015], [10.182, 2.208, 23.308], [2.523, 7.489, 19.975], [7.524, 7.46, 22.209], [0.839, 7.458, 23.731], [5.009, 7.309, 20.006], [5.93, 0.449, 17.655], [10.099, 7.181, 16.882], [2.784, 9.14, 14.296], [5.133, 7.994, 14.378], [4.578, 3.163, 15.06], [2.101, 7.511, 14.406], [6.544, 7.263, 13.752], [5.124, 5.657, 18.022], [7.683, 7.464, 15.243], [5.051, 3.949, 19.836], [2.075, 5.627, 18.14], [9.15, 5.198, 14.615], [4.062, 4.028, 12.557], [2.096, 7.789, 16.208], [2.858, 5.788, 14.251], [2.948, 3.923, 14.316], [6.327, 2.793, 15.004], [9.463, -0.65, 15.508], [2.922, 9.648, 16.092], [2.815, 0.667, 12.598], [6.798, 1.22, 15.874], [10.316, 3.918, 19.498], [9.564, 4.887, 12.863], [0.257, 7.566, 14.087], [1.655, 0.27, 16.354], [9.509, 8.002, 15.418]]}, "run_times": ["melt and quench of 2 cells with the learned potential PET-MAD, 64 runs (170 atoms): 3,146 to 6,176 s each on 4 vCPUs (AMD EPYC, Intel Xeon).", "r²SCAN relaxation, 128 runs (170 atoms): 121 to 944 s each on 16 vCPUs (AMD EPYC, Intel Xeon).", "HSE06 single point, 4 runs (170 atoms): 525 to 1,645 s each on 16 vCPUs (AMD EPYC, Intel Xeon)."]}